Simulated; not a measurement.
{"formula": "MgAu5Zn", "space_group": "P4/mmm", "property": "electric field gradients and quadrupole couplings", "method": {"name": "r²SCAN", "program": "dft", "known_error": "These runs use's own PAW data, which differ from the ground state's."}, "notes": ["The gradients are for atoms at rest. Vzz is the tensor's principal value of largest size. A coupling is the size of eQVzz/h, for the isotope's tabulated quadrupole moment Q (Stone, IAEA, INDC(NDS)-0833, 2021). A site's number counts its element's sites in the structure's order.", "Spin–orbit coupling is left out, which can move the gradients at and beside Au. In our tests it moved some heavy elements' by next to nothing, and Bi's in Bi₂Se₃ by over half."], "caution": "Some of these results are doubtful; see the notes after them.", "structure": {"cell": {"a": 4.163, "c": 7.143}, "sites": [["Mg", "1a", 0, 0, 0], ["Au", "1c", 0.5, 0.5, 0], ["Au", "4i", 0, 0.5, 0.2804], ["Zn", "1d", 0.5, 0.5, 0.5]], "relaxed_in": "r²SCAN", "starting_structure": "a calculated one from the Alexandria database"}, "values": {"sites": {"Mg": {"Vzz_1e21_V_per_m2": -0.01}, "Au1": {"Vzz_1e21_V_per_m2": -8.26, "asymmetry": 0.0, "Vzz_axis": "along c", "isotope": "197Au", "quadrupole_coupling_size_MHz": 109, "highest_NQR_line_MHz": 54.6}, "Au2": {"Vzz_1e21_V_per_m2": -9.5, "asymmetry": 0.71, "Vzz_axis": "at right angles to c", "isotope": "197Au", "quadrupole_coupling_size_MHz": 126, "highest_NQR_line_MHz": 67.9}, "Zn": {"Vzz_1e21_V_per_m2": 0.58, "asymmetry": 0.0, "isotope": "67Zn", "quadrupole_coupling_size_MHz": 1.71, "highest_NQR_line_MHz": 0.514}}}, "ground_state": {"method": "r²SCAN", "program": "dft", "energy_above_hull_meV_per_atom": 27, "magnetic_order": "none"}, "notes_on_the_results": {"notes": ["By Löwdin's projections in the DFT code, Au1's d orbitals hold 9.79 electrons, and dxy + dx²−y² − (dxz + dyz)/2 − dz² is +0.02, with z along the axis of Vzz; Au2's d orbitals hold 9.79 electrons, and dxy + dx²−y² − (dxz + dyz)/2 − dz² is +0.03, with z along the axis of Vzz. These counts move charge from anions to cations, so they compare only between sites with like neighbours, and to about 0.03 electron. A positive imbalance makes Vzz more positive, but uneven p orbitals, which aren't counted, often outweigh it.", "The gradient at Au1 and Au2 is less sure than the known error says. Those of linear gold(I) were 11 to 38% too small, and those of square-planar gold(III) up to 1.9 mm/s off, most of all where the measured one is near zero.", "At Mg and Zn, a coarser mesh of k-points may change the gradient by up to a quarter, or by 0.04 × 10²¹ V/m² where it is small.", "At Mg the asymmetry comes out as 0.00, and 25Mg's coupling and highest NQR line as 0.039 and 0.012 MHz. Only Vzz is given as a value, and it shows only that the gradient is near zero, since in a metal so small a one may be mostly the k-mesh's noise."]}, "run_times": {"this_property": ["r²SCAN single point with electric field gradients (7 atoms, 3,150 k-points): 78 s on 4 vCPUs (Intel Xeon).", "r²SCAN single point with electric field gradients on a coarser k-mesh as a check (7 atoms, 1,452 k-points): 23 s on 4 vCPUs (Intel Xeon).", "r²SCAN single point (7 atoms, 720 k-points): 20 s on 4 vCPUs (AMD EPYC).", "Together these used 8.1 vCPU-minutes."]}}